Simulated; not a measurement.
{"formula": "Mg3HfRh4", "space_group": "P4/mmm", "property": "orbital make-up of the electronic states", "method": {"name": "r²SCAN, with Löwdin's projections of the states", "program": "our DFT code", "known_error": "In our tests on 61 crystals, our DFT code and VASP agreed within 0.05 eV on a centre and 1 point on a share nine times in ten, but another choice of orbitals often changes a share by 10 to 60% of itself, and typically moves a centre by 0.1 eV, or by 0.3 for an early metal's d and 0.7 for a metal's p."}, "notes": ["Our DFT code projects the states on free atoms' orbitals, made orthogonal by Löwdin's method, and our own script averages over energy, so counts and shares are approximate.", "A shell's centre is the mean energy of the middle 80% of its filled states, over all its element's atoms, and its marks are the means around their 10% and 90% points. Its count includes its share of the bonds, so a formally empty shell has one too.", "Energies are from the Fermi level, and states are counted down to −12 eV, or −17 for Hf 5d. A shell may have gaps between its marks, so its centre is a mean and needn't be a level. Weight in a distant band can pull a mark far out, and the centre too.", "Densities of states are of both spins, and are converged to about 5%, except beside narrow peaks and in dips. Those at the Fermi level are averaged over about 0.1 eV, so beside a steep edge they take in its tail.", "The rest of the states lies in shells that aren't named, such as most elements' outer s, or in no orbital, as between the atoms. Most metals' empty p shells aren't projected on, so their neighbours' counts and shares take in part of that weight.", "These states are calculated without spin–orbit coupling, which would split Hf 5d."], "values": {"filled_shells": {"Hf 5d": {"electrons_per_atom": 2.9, "centre_eV": -2.84, "lower_mark_eV": -4.4, "upper_mark_eV": -0.8}, "Rh 4d": {"electrons_per_atom": 8.7, "centre_eV": -2.19, "lower_mark_eV": -3.7, "upper_mark_eV": -0.9}}, "states_at_the_fermi_level_per_eV_per_atom": 0.36, "mean_states_per_eV_per_atom_in_ranges_from_the_fermi_level": {"−1.5 to 0 eV": 1.08, "−0.3 to 0 eV": 0.42, "0 to 0.3 eV": 0.31, "0 to 1.5 eV": 0.26}, "shares_at_the_fermi_level_percent": {"Rh 4d": 54, "Hf 5d": 12, "the rest": 34}, "states_at_the_fermi_level_per_eV_per_atom_of_its_element": {"Hf 5d": 0.35, "Rh 4d": 0.38}}, "structure": {"cell": {"a": 4.418, "c": 6.264}, "sites": [["Mg", "1a", 0, 0, 0], ["Mg", "1b", 0, 0, 0.5], ["Mg", "1c", 0.5, 0.5, 0], ["Hf", "1d", 0.5, 0.5, 0.5], ["Rh", "4i", 0, 0.5, 0.2496]], "relaxed_in": "r²SCAN", "starting_structure": "a calculated one from the Open Quantum Materials Database"}, "ground_state": {"method": "r²SCAN", "program": "our DFT code", "energy_above_hull_meV_per_atom": 0, "magnetic_order": "none"}, "notes_on_the_results": {"notes": ["Within 1.5 eV of the Fermi level the density of states, per eV and atom and averaged over about 0.1 eV, is highest (2.06) at −1.30 eV. Within 1.5 eV of the Fermi level it is lowest (0.17) at +0.55 eV."]}, "run_times": {"this_property": ["Our DFT code, r²SCAN single point with density of states (8 atoms, 384 k-points, 2,475-point k-mesh for the density of states): 16 s on 16 vCPUs (AMD EPYC)."]}}